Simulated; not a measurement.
{"formula": "PtCrTaO6", "space_group": "P4_2nm", "property": "dielectric response", "method": {"name": "PBEsol+U (U = 2.8 eV on Cr) perturbation theory, at 0 K, in its magnetic order and averaged over that order's domains", "program": "dft", "known_error": "In our tests of PBEsol on magnetic insulators, nearly all with a U, the electronic permittivity was typically 17% above the measured one (17 crystals, whose mean errors ran from 5 to 40%), and the static one typically 15% off, mostly too high, and at worst by about 43% (19, many measured at room temperature)."}, "notes": ["The indices and the reflectance, at normal incidence, hold well below the gap and above the vibrations, and the polarisability is by Clausius and Mossotti's relation. A single permittivity is a mean over directions, and the single index and the reflectance follow from the mean electronic permittivity. The principal indices are listed lowest first, and the birefringence is their spread.", "Tensors have x along a and y in the plane of a and b, and a Born tensor is that of the atom at its site's listed position, with a row for each direction of the field. An element's sites are numbered in the structure's order.", "The listed frequencies are harmonic, at Γ and transverse, with each degenerate set given once. Stability away from Γ wasn't calculated.", "The static permittivity is for a cell that keeps its shape, so it leaves out any part from a piezoelectric strain.", "The values leave out spin–orbit coupling.", "The remaining notes are on the crystal's structure and ground state.", "In our tests on oxides, the gap in r²SCAN with a U missed measured ones by 0.5 eV on average, and was about as often too wide as too narrow.", "r²SCAN+U can choose the wrong magnetic order, or give one to a crystal that really has none."], "caution": "Some of these results are doubtful; see the notes after them.", "values": {"static_permittivity": 17.1, "electronic_permittivity": 7.48, "ionic_permittivity": 9.64, "refractive_index": 2.73, "principal_refractive_indices": [2.668, 2.668, 2.864], "birefringence": 0.196, "reflectance_below_the_gap": 0.216, "electronic_polarisability_Å3_per_formula_unit": 15.9, "static_permittivity_tensor": [[16.0, 0, 0], [0, 16.0, 0], [0, 0, 19.3]], "electronic_permittivity_tensor": [[7.12, 0, 0], [0, 7.12, 0], [0, 0, 8.2]], "born_charges_e": [{"site": "Pt", "mean": 2.97, "tensor": [[2.68, -0.77, 0], [-0.77, 2.68, 0], [0, 0, 3.56]]}, {"site": "Cr", "mean": 3.35, "tensor": [[3.18, -0.92, 0], [-0.92, 3.18, 0], [0, 0, 3.71]]}, {"site": "Ta", "mean": 7.47, "tensor": [[7.01, -0.8, 0], [-0.8, 7.01, 0], [0, 0, 8.39]]}, {"site": "O1", "mean": -2.25, "tensor": [[-2.24, -1.44, 0], [-1.44, -2.24, 0], [-0.19, -0.19, -2.27]]}, {"site": "O2", "mean": -2.34, "tensor": [[-2.21, -1.34, 0.63], [-1.34, -2.21, 0.63], [0.08, 0.08, -2.59]]}, {"site": "O3", "mean": -2.31, "tensor": [[-1.98, -1.13, -0.1], [-1.13, -1.98, -0.1], [-0.13, -0.13, -2.96]]}], "infrared_active_frequencies_cm-1": [85, 153, 175, 196, 245, 279, 299, 311, 329, 339, 432, 480, 516, 521, 551, 567, 568, 642, 650, 661, 736, 818], "permittivity_that_each_adds": [0.24, 0.0, 2.35, 1.75, 0.15, 0.12, 0.01, 0.0, 0.06, 0.86, 0.03, 1.51, 0.02, 0.01, 0.18, 1.12, 0.05, 0.92, 0.13, 0.11, 0.02, 0.0], "other_optical_frequencies_cm-1": [127, 160, 170, 215, 273, 312, 313, 361, 365, 477, 572, 631, 687, 750, 819], "highest_polar_longitudinal_frequency_cm-1": 819}, "structure": {"cell": {"a": 4.622, "c": 9.184}, "sites": [["Pt", "2a", 0, 0, 0], ["Cr", "2a", 0, 0, 0.3341], ["Ta", "2a", 0, 0, 0.6657], ["O", "4c", 0.1934, 0.1934, 0.1695], ["O", "4c", 0.1952, 0.1952, 0.5031], ["O", "4c", 0.1972, 0.1972, 0.8291]], "relaxed_in": "r²SCAN+U (U = 1 eV on Cr)", "starting_structure": "a calculated one from the Alexandria database"}, "ground_state": {"method": "r²SCAN+U", "program": "dft", "energy_above_hull_meV_per_atom": 13, "magnetic_order": "antiferromagnetic"}, "notes_on_the_results": {"notes": ["Perturbation theory here doesn't take r²SCAN+U with spin, so the crystal was relaxed again in PBEsol+U, with a U of 2.8 eV on Cr. These results are for that crystal, and the structure that is given is the one from which it began. The new cell is 0.6% smaller, and its gap on the k-mesh is 0.98 eV.", "Of the 9.64 that the ions add to the mean permittivity, 2.35 comes from the vibration at 175 cm⁻¹ (kinetic energy 59% Ta, 30% Pt and 10% O), 1.75 from that at 196 cm⁻¹ (59% Ta and 32% Pt) and 1.51 from that at 480 cm⁻¹ (74% O and 19% Cr). The lowest vibration that adds 0.1 or more is at 85 cm⁻¹ (72% Ta and 17% Pt), and adds 0.24. The polar vibrations' mean frequency, weighted by what each adds and taken over inverse squares, is 230 cm⁻¹.", "The lowest optical vibration's kinetic energy is 72% Ta and 17% Pt, and the highest one's 99% O.", "With so narrow a gap the electronic permittivity can be far off."]}, "run_times": {"this_property": ["PBEsol+U single point (36 atoms, 24 k-points, spin-polarised): 59 s on 4 vCPUs (Intel Xeon).", "PBEsol+U single point, 2 runs (36 atoms, 96 k-points, spin-polarised): 51 to 90 s each on 16 vCPUs (AMD EPYC).", "PBEsol+U relaxation (36 atoms, 60 k-points, spin-polarised, 6 steps): 2.4 min on 16 vCPUs (Intel Xeon).", "PBEsol+U single point with band energies, 3 runs (36 atoms, 96 k-points, spin-polarised): from 2.6 min (bands at 15 k-points) to 4.3 min (bands at 86 k-points) on 16 vCPUs, summing to 9.5 min.", "PBEsol+U DFPT Γ-point phonons, permittivity and Born charges with their ground state (36 atoms, 72 k-points, 288-point k-mesh for the field's response in a reduced basis, spin-polarised): 81 min on 32 vCPUs (AMD EPYC).", "Together these used 47 vCPU-hours."]}}